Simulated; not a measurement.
{"formula": "Sr4OI6", "space_group": "P6_3mc", "property": "electric field gradients and quadrupole couplings", "method": {"name": "r²SCAN+rVV10", "program": "dft", "known_error": "In our tests on 74 crystals, 83 quadrupole couplings of various elements lay typically 10% from the measured ones, and within 25% four times in five, though small ones can be far off."}, "notes": ["The gradients are for atoms at rest. Vzz is the tensor's principal value of largest size. A coupling is the size of eQVzz/h, for the isotope's tabulated quadrupole moment Q (Stone, IAEA, INDC(NDS)-0833, 2021). A site's number counts its element's sites in the structure's order.", "Spin–orbit coupling is left out, which can move the gradients at and beside I. In our tests it moved some heavy elements' by next to nothing, and Bi's in Bi₂Se₃ by over half.", "The remaining notes are on the crystal's structure and ground state.", "The gap of a halide in r²SCAN+rVV10 is typically 25 to 35% too narrow, by our tests.", "With spin–orbit coupling a gap in r²SCAN+rVV10 is usually too narrow, so it needn't be nearer the real one than the gap without."], "caution": "The crystal's structure or ground state is in some doubt; see the notes after the results.", "values": {"sites": {"Sr1": {"Vzz_1e21_V_per_m2": -10.8, "asymmetry": 0.0, "isotope": "87Sr", "quadrupole_coupling_size_MHz": 79.6, "highest_NQR_line_MHz": 13.3}, "Sr2": {"Vzz_1e21_V_per_m2": -8.44, "asymmetry": 0.24, "isotope": "87Sr", "quadrupole_coupling_size_MHz": 62.3, "highest_NQR_line_MHz": 10.3}, "O": {"Vzz_1e21_V_per_m2": 0.39, "asymmetry": 0.0, "isotope": "17O", "quadrupole_coupling_size_MHz": 0.243, "highest_NQR_line_MHz": 0.073}, "I1": {"Vzz_1e21_V_per_m2": -7.22, "asymmetry": 0.57, "Vzz_axis": "at 64° to its shortest bond (to Sr)", "isotope": "127I", "quadrupole_coupling_size_MHz": 120, "highest_NQR_line_MHz": 34.1}, "I2": {"Vzz_1e21_V_per_m2": 10.5, "asymmetry": 0.73, "Vzz_axis": "at 37° to its shortest bond (to Sr)", "isotope": "127I", "quadrupole_coupling_size_MHz": 175, "highest_NQR_line_MHz": 48.5}}}, "structure": {"cell": {"a": 10.465, "c": 8.068}, "sites": [["Sr", "2b", "1/3", "2/3", 0], ["Sr", "6c", 0.2061, 0.7939, 0.3881], ["O", "2b", "1/3", "2/3", 0.2952], ["I", "6c", 0.1342, 0.8658, 0.01], ["I", "6c", 0.4649, 0.5351, 0.6948]], "relaxed_in": "r²SCAN+rVV10", "starting_structure": "a measured one from the Crystallography Open Database"}, "ground_state": {"method": "r²SCAN+rVV10", "program": "dft", "energy_above_hull_meV_per_atom": 0, "magnetic_order": "none"}, "notes_on_the_results": {"notes": ["By Löwdin's projections, I1's p orbital along the axis of Vzz holds 1.83 electrons, and the two across it 1.77 each on average; I2's p orbital along the axis of Vzz holds 1.74 electrons, and the two across it 1.79 each on average. These counts move charge from anions to cations, so they compare only between sites with like neighbours, and to about 0.03 electron. In our tests an imbalance of under 0.2 electron followed the gradient poorly.", "The remaining notes are on the crystal's structure and ground state.", "The ground state's band edges weren't searched for again with spin–orbit coupling, so its gap with that may be too wide."]}, "run_times": {"this_property": ["r²SCAN+rVV10 single point with electric field gradients (22 atoms, 80 k-points): 23 s on 16 vCPUs (AMD EPYC).", "r²SCAN+rVV10 single point (22 atoms, 80 k-points): 46 s on 16 vCPUs (AMD EPYC).", "Together these used 18 vCPU-minutes."]}}